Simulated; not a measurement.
{"step": "Al(N(CH3)2)3* → Al(N(CH3)2)2* + N(CH3)2*", "covered_by": "(MeCp)*, 4 in the cell, or 2.0 a nm²", "abbreviations": {"MeCp": "methylcyclopentadienyl, C6H7"}, "face": "Al₃Sc(111)", "about": "Part of a network of reactions for the thermal atomic layer deposition of Al3Sc on itself. The slab was cut from the crystal at rev-vdW-DF2's lattice (a = 4.094 Å), and is 7.3 Å thick, with its lowest 50% of atoms held and Al and Sc outermost. In rev-vdW-DF2 it had the lowest surface energy of 9 endings of 5 low-index faces that aren't polar, each in its smallest cell, at chemical potentials midway between those of the film's equilibria with its two neighbouring solids. In rev-vdW-DF2's tests of this slab with Cl, CO and an adatom, a finer k-mesh than the energies' moved an energy of adsorption by up to 0.03 eV (2.3%), a wider cell (where the site was the same) by 0.04 eV (2.8%), and more held layers by 0.11 eV (7.6%), where the percentages are of those energies' mean size.", "method": "Plane-wave PAW DFT in our DFT code. rev-vdW-DF2 made the structures and vibrations, from starts that learned potentials proposed, and r²SCAN+rVV10, optB88-vdW and RPBE are single points on those structures. optB88-vdW is close kin to rev-vdW-DF2, so their agreement shows little. RPBE has no dispersion, so it binds large fragments too weakly, to the slab and to each other. A star marks what is adsorbed. Energies are electronic, with no zero-point energy unless they say so. PET-MAD ran with D3 dispersion. The slab is Al84Sc28, with its lowest 56 atoms held, in a cell of 2.03 nm² by 25 Å, with a dipole correction. Its k-mesh is 2×2 shifted for structures and 2×2 shifted for energies, which are extrapolated from a Gaussian smearing of 0.2 eV. Each energy had a search for lower electronic states. rev-vdW-DF2's also tested for a magnet, and the other methods have spin only where it found one. In a bond or a structure the slab's atoms are marked (s) and the layer's (l), and z is from the slab's highest atom under the layer alone. Atoms count as bonded within 1.22 times the sum of their covalent radii plus 0.1 Å, and hollows of different stacking aren't told apart. Wavenumbers are with the slab held still, so by the reduced mass the stretch of a bond to one of its atoms is too low, by up to about half where that atom is much the lighter. The layer is held still too, so the stretch of a heavy atom's bond to one of its light atoms can be several times too low. The layer's copies are spectators, and whatever the equation names is added to them. Every structure has that same count, which stay whole on the slab but are arranged anew, and its energy is taken against the layer alone, as its own search arranged it, which needn't be the lowest way. What is added can squeeze the spectators into the rest of a small cell, which can cost more than on a wide face at this coverage. Only a metal atom that is added, bare or in a complex, may bond to spectators, and not if one of its ligands is their like. Any other bond to one counts as another species, and so as another step. Whether such a layer would form, or last at a process's temperature, isn't tested here. Each reactant and product is at its lowest found, in a cell of its own with the whole layer. But Al(N(CH3)2)3* was sought by landing the free molecule, so a lower form may lie behind a barrier. A path may pass through such a form, and the values still count from the given one.", "the_layer_alone_in_rev-vdW-DF2": {"copies_by_their_bonds": {"C to 1 Sc (×5)": 4}}, "search": "The learned potential PET-MAD began 18 scans and 40 guesses with the bonds half made, tried tops in 64 further arrangements of the spectators, and refined the lowest. DFT tried 2 of its lowest paths, and a lower one may exist. Moves between sites, of the spectators too, are taken to be faster than the step.", "known_errors": ["Against 15 barriers of small molecules on Ru, Rh, Ir and NiAl, derived from measurements (three are those of functionals that match molecular beams, one of them RPBE), the mean absolute error was 0.41 eV (46% of the mean size) in rev-vdW-DF2, 0.50 (55%) in r²SCAN+rVV10, 0.35 (39%) in optB88-vdW and 0.16 (18%) in RPBE. On average rev-vdW-DF2 put the 7 from the gas 0.56 eV (77%) too low, the 5 splittings on the surface 0.29 eV (31%) too low and the 3 recombinations 0.28 eV (22%) too high. In rev-vdW-DF2, 29 differences between them of over 0.2 eV (0.87 on average) were 58% off, and 86% had the right sign. So rev-vdW-DF2 missed our pass mark (0.2 eV and 25%, with differences under 50% off and 85% right in sign). RPBE met it. Trends between faces are barely tested. No measured case had a halogen, a precursor or a large ligand, or was on Mo or a silicide.", "In all 26 whole reactions that were checked against tabulated enthalpies (of metal halides, carbonyls and RuO₄), all four methods put the way from the gaseous precursor to the film too far uphill, by a mean 1.6 to 1.9 eV a molecule (47% to 57% of the mean size). Their spread doesn't show this error, and how it's shared among the steps is unknown.", "That check is of clean faces. Among spectators only two values were checked, water's binding among O on Ru and CO's barrier to burning among O on Rh (with 0.44 of a layer, against the measured 0.5), and the mean absolute error was 0.18 eV (20% of the mean size) in rev-vdW-DF2, 0.33 (37%) in r²SCAN+rVV10, 0.18 (21%) in optB88-vdW and 0.27 (30%) in RPBE. These are too few for a pass.", "A lower arrangement may exist. A fragment that is no step's reactant has seldom had such a start.", "Of 161 random states and tops on covered faces, a search twice as long from another seed found one lower by over 0.1 eV for 29 (18%), by 1.12 eV at most, and only a higher one for 25. It found one for 1 of the 2 that had none.", "In 14 random cases with no spin in the narrower cells, VASP's r²SCAN+rVV10 gave the saddles' heights over their two ends within 0.008 eV of this program's on average (1.0% of their mean size), and 0.04 eV at worst."], "outcome": "The top is a saddle that was converged on DFT's forces, with a negative curvature along its mode. DFT relaxations from its two sides gave the structures before and after it. Those could stop at 0.05 eV/Å, so either may be a shelf and no true minimum.", "top_above_the_reactants_eV": {"covered": {"rev-vdW-DF2": 0.5, "r²SCAN+rVV10": 0.54, "optB88-vdW": 0.54, "RPBE": 0.46, "range": "0.08 eV, 16% of their mean size (0.04 eV without RPBE)"}, "clean": {"rev-vdW-DF2": 0.49, "r²SCAN+rVV10": 0.51, "optB88-vdW": 0.54, "RPBE": 0.57}}, "top_above_the_free_molecule_eV": {"covered": {"rev-vdW-DF2": -0.95, "r²SCAN+rVV10": -1.07, "optB88-vdW": -1.19, "RPBE": 1.48, "range": "2.67 eV, 228% of their mean size (0.24 eV without RPBE)", "signs": "differ, but only by RPBE's"}, "clean": {"rev-vdW-DF2": -1.54, "r²SCAN+rVV10": -1.62, "optB88-vdW": -1.59, "RPBE": 0.25}}, "rise_of_the_top_from_the_clean_face_eV": {"rev-vdW-DF2": 0.59, "r²SCAN+rVV10": 0.55, "optB88-vdW": 0.4, "RPBE": 1.24, "range": "0.84 eV, 121% of their mean size (0.19 eV without RPBE)", "signs": "agree"}, "entrance": "PET-MAD pressed the molecule through the layer onto the slab and lifted it off in several ways, and DFT relaxed only the highest point of the lowest one or two, with the height of its centre held and springs that keep its bonds from stretching far, which can raise it. A point whose layer then moved by over 0.8 Å is passed over, so the easiest way in may be lower. It lay 6.0 Å from the slab, and at -0.04 eV against the free molecule in rev-vdW-DF2. So no clear barrier over the gas was seen, but the potential may hide one further in.", "rates": {"about": "By transition-state theory, at kT/h over the highest in free energy of the top and the two sides, with no tunnelling, diffusion or count of equivalent paths. Where two fragments meet, a constant is per site, and is to be multiplied by both coverages. The adsorbate's atoms vibrate harmonically on a rigid slab, with imaginary modes and those under 50 cm⁻¹ raised to that, which understates the entropy of what is loosely bound. They leave out the layer's own vibrations and the entropy of its arrangements. The products apart have no energy here, so no rise to them is counted.", "°C": [200, 300, 400], "forward": {"rev-vdW-DF2_zero_point_change_to_the_top_eV": -0.04, "rev-vdW-DF2_prefactor_over_the_top_at_300_°C_per_s": "5.0e+12", "log10_rate_constant_per_s": {"rev-vdW-DF2": [7.7, 8.6, 9.3], "r²SCAN+rVV10": [7.4, 8.3, 9.0], "optB88-vdW": [7.3, 8.2, 8.9], "RPBE": [8.1, 9.0, 9.5], "range": [0.8, 0.8, 0.6], "range_without_RPBE": [0.4, 0.4, 0.4]}}, "from_the_gas": {"about": "Of an ideal gas that is trapped at every collision, and then either leaves or takes this step, on 15 sites a nm². It assumes a free way to where the path begins, which may be a ready hole in the layer, so the real chance may be orders of magnitude lower.", "collisions_per_site_and_s_at_10_Pa": [6400.0, 5800.0, 5400.0], "log10_chance_per_collision_if_the_way_in_is_free": {"rev-vdW-DF2": [0.0, 0.0, -0.1], "r²SCAN+rVV10": [0.0, 0.0, 0.0], "optB88-vdW": [0.0, 0.0, 0.0], "RPBE": [-22.7, -19.8, -17.8], "range": [22.7, 19.8, 17.8], "range_without_RPBE": [0.0, 0.0, 0.1]}}}, "in_rev-vdW-DF2": {"apart": {"Al(N(CH3)2)3*": "Al to 2 Al and 1 Sc; N to 1 Sc; N to 1 Al"}, "along_the_path": {"before": {"eV_against_the_top_on_the_structures_mesh": -0.53, "parting_Al1–N24_Å": 1.95, "bonded": "Al to 2 Al and 1 Sc; N to 1 Sc; N to 1 Al"}, "top": {"eV_against_the_top_on_the_structures_mesh": 0.0, "parting_Al1–N24_Å": 2.81, "bonded": "Al to 2 Al and 1 Sc; N to 1 Sc; N to 1 Al and 1 Sc"}, "after": {"eV_against_the_top_on_the_structures_mesh": -0.28, "parting_Al1–N24_Å": 4.19, "bonded": "Al to 2 Al and 1 Sc; N to 1 Sc; N to 1 Al and 1 Sc"}}, "at_the_top": {"bonds_to_the_slab_Å": {"Al1–Al(s)": [2.6, 2.81], "Al1–Sc(s)": [2.92], "N6–Sc(s)": [2.45], "N24–Al(s)": [2.03], "N24–Sc(s)": [2.44]}, "own_bonds_Å": {"Al1–N6": 1.89, "C2–N6": 1.47, "N6–C7": 1.46, "Al1–N15": 1.81, "C11–N15": 1.45, "N15–C16": 1.45, "C20–N24": 1.46, "N24–C25": 1.47}, "bader_charge_e": -1.26, "bader_charges_e": {"Al1": 1.24, "C2": 0.3, "N6": -1.39, "C7": 0.32, "C11": 0.35, "N15": -1.39, "C16": 0.35, "C20": 0.28, "N24": -1.4, "C25": 0.3}, "work_function_eV": {"the_layer_alone": 3.78, "with_it": 3.62}, "wavenumbers_cm-1": "76i 66 75 90 101 107 125 141 143 151 164 173 186 211 221 229 235 239 257 263 284 296 307 333 356 377 408 515 542 625 905 922 969 1029 1035 1049 1068 1076 1078 1101 1116 1117 1120 1122 1154 1190 1215 1249 1373 1382 1385 1387 1403 1407 1409 1413 1413 1419 1425 1426 1431 1436 1442 1447 1451 1466 2712 2839 2848 2850 2853 2861 2876 2880 2892 2909 2911 2928 2951 2972 2994 2999 3005 3006", "to_the_nearest_spectators_Å": ["H5–H(l) 1.98", "H9–H(l) 1.99", "H3–H(l) 2.02"], "structure_Å": "Al1 0.00 0.00 1.77; C2 -1.64 1.92 2.82; H3 -2.34 1.16 2.44; H4 -1.53 1.77 3.91; H5 -2.11 2.91 2.66; N6 -0.35 1.83 2.11; C7 0.57 2.77 2.73; H8 0.17 3.80 2.68; H9 1.53 2.77 2.20; H10 0.75 2.55 3.81; C11 0.03 -0.53 4.59; H12 0.83 -1.10 5.12; H13 -0.88 -0.62 5.22; H14 0.33 0.52 4.58; N15 -0.19 -1.03 3.25; C16 -0.54 -2.44 3.26; H17 -1.48 -2.61 3.83; H18 0.24 -3.06 3.73; H19 -0.70 -2.81 2.23; C20 2.61 -1.93 2.06; H21 1.80 -2.57 1.68; H22 3.57 -2.52 1.98; H23 2.44 -1.79 3.15; N24 2.70 -0.65 1.37; C25 3.40 0.27 2.28; H26 4.41 -0.12 2.54; H27 3.54 1.25 1.81; H28 2.83 0.40 3.22; Sc(s) -0.34 2.00 -0.33; Al(s) -0.96 -0.88 -0.48; Al(s) 1.88 0.15 -0.31; Sc(s) 3.96 -1.71 -0.43; H(l) -2.41 4.72 1.93; H(l) 3.31 2.90 3.09; H(l) -4.33 1.50 2.46"}}, "notes": ["In RPBE the reactant lies above the free molecule at this structure, so barriers and rates from that state mean little there."], "notes_on_the_results": {"doubts": ["Al(N(CH3)2)3*, with the layer, moves an atom of the slab by about 1.33 Å, so it doesn't simply lie on the face as that was cut.", "The top, with the layer, moves an atom of the slab by about 1.38 Å, so it doesn't simply lie on the face as that was cut."]}, "run_times": ["a search for a fragment's layers with the learned potential PET-MAD (229 atoms): 9,139 s on 16 vCPUs (AMD EPYC).", "anneals by molecular dynamics, and relaxations with a learned potential, and not DFT (164 atoms): 35 s on one shared H100.", "relaxations with a learned potential, and not DFT (164 atoms): 1 s on one shared H100.", "rev-vdW-DF2 relaxation of a slab in our DFT code, 5 runs (164 atoms): 217 to 1,308 s each on 16 vCPUs (AMD EPYC, Intel Xeon).", "rev-vdW-DF2 single point on a slab in our DFT code, with a search for lower electronic states, 4 runs (164 to 192 atoms): 90 to 371 s each on 16 vCPUs (AMD EPYC, Intel Xeon).", "a search for a fragment's poses with the learned potential PET-MAD (140 atoms): 1,860 s on 16 vCPUs (Intel Xeon).", "a search for a step's saddles with the learned potential PET-MAD, 2 runs (140 to 192 atoms): 808 to 4,788 s each on 16 vCPUs (AMD EPYC, Intel Xeon).", "a search for a fragment's poses among spectators with the learned potential PET-MAD (192 atoms): 5,192 s on 16 vCPUs (AMD EPYC).", "rev-vdW-DF2 search for a saddle and its ends in our DFT code, with the learned potential PET-MAD choosing the steps (192 atoms): 5,037 s on 16 vCPUs (Intel Xeon).", "r²SCAN+rVV10 single point on a slab in our DFT code, with a search for lower electronic states, 2 runs (164 to 192 atoms): 242 to 405 s each on 16 vCPUs (Intel Xeon).", "optB88-vdW single point on a slab in our DFT code, with a search for lower electronic states, 2 runs (164 to 192 atoms): 88 to 200 s each on 16 vCPUs (Intel Xeon).", "RPBE single point on a slab in our DFT code, with a search for lower electronic states, 2 runs (164 to 192 atoms): 29 to 34 s each on 16 vCPUs (AMD EPYC).", "rev-vdW-DF2 force constants of an adsorbate by finite differences in our DFT code, 5 runs (192 atoms): 794 to 1,898 s each on 16 vCPUs (AMD EPYC, Intel Xeon)."]}